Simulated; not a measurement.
{"formula": "C16H19BrO3S", "space_group": "P-1", "property": "refractive index and optical absorption", "method": {"name": "r²SCAN+rVV10 by independent particles, moved to HSE06's gap, without excitons, local fields, phonons or spin–orbit coupling", "program": "dft", "known_error": "In our tests on three crystals of molecules or rare-gas atoms the refractive index was 6 to 9% too high, partly because their relaxed cells are denser than the measured ones."}, "notes": ["Local fields, which are strong in a molecule or a molecular ion, would lower the index most along its bonds, and can halve the birefringence, though they hardly changed a carbonate's.", "The onsets rest on HSE06's gap, which is too narrow in such crystals, and leave out excitons, which lower a real edge and so take back much of that error, or reverse it. In our two tests, that gap lay 0.3 and 0.4 eV above the measured edge of absorption.", "Coordinates of k are in the reciprocal axes of the conventional cell.", "The remaining notes are on the crystal's structure and ground state.", "In a crystal of molecules, the gap in r²SCAN+rVV10 was typically 35 to 45% narrower than by G₀W₀ in our tests."], "structure": {"cell": {"a": 6.569, "b": 8.335, "c": 13.875, "alpha": 101.57, "beta": 99.31, "gamma": 91.2}, "sites": [["C", "2i", 0.0311, 0.2128, 0.4172], ["C", "2i", 0.0537, 0.3607, 0.8019], ["C", "2i", 0.0701, 0.2542, 0.1089], ["C", "2i", 0.0847, 0.0339, 0.3868], ["C", "2i", 0.0915, 0.7555, 0.0895], ["C", "2i", 0.0981, 0.3255, 0.9567], ["C", "2i", 0.1167, 0.7308, 0.1906], ["C", "2i", 0.1211, 0.4276, 0.7211], ["C", "2i", 0.1201, 0.8268, 0.9358], ["C", "2i", 0.1875, 0.3329, 0.0552], ["C", "2i", 0.2061, 0.8349, 0.0347], ["C", "2i", 0.2222, 0.3218, 0.4702], ["C", "2i", 0.2557, 0.0225, 0.3237], ["C", "2i", 0.3944, 0.4162, 0.0987], ["C", "2i", 0.3931, 0.307, 0.407], ["C", "2i", 0.4488, 0.1287, 0.3778], ["H", "2i", 0.0013, 0.4051, 0.6553], ["H", "2i", 0.0377, 0.7442, 0.6498], ["H", "2i", 0.0526, 0.042, 0.6538], ["H", "2i", 0.0869, 0.7792, 0.5349], ["H", "2i", 0.1284, 0.2577, 0.1869], ["H", "2i", 0.1405, 0.9861, 0.4537], ["H", "2i", 0.1578, 0.5594, 0.7465], ["H", "2i", 0.1812, 0.4497, 0.4889], ["H", "2i", 0.1999, 0.0584, 0.2526], ["H", "2i", 0.2625, 0.371, 0.7031], ["H", "2i", 0.2818, 0.2856, 0.5406], ["H", "2i", 0.3539, 0.8987, 0.0673], ["H", "2i", 0.3438, 0.356, 0.3397], ["H", "2i", 0.4037, 0.5411, 0.0864], ["H", "2i", 0.4298, 0.421, 0.1788], ["H", "2i", 0.4326, 0.8817, 0.6695], ["H", "2i", 0.4689, 0.6194, 0.552], ["H", "2i", 0.5151, 0.351, 0.0639], ["H", "2i", 0.4879, 0.9144, 0.5544], ["O", "2i", 0.1846, 0.3953, 0.8907], ["O", "2i", 0.3298, 0.7299, 0.3667], ["O", "2i", 0.5034, 0.8184, 0.2379], ["S", "2i", 0.3216, 0.8139, 0.2845], ["Br", "2i", 0.2666, 0.9339, 0.8565]], "relaxed_in": "r²SCAN+rVV10", "starting_structure": "a measured one from the Crystallography Open Database"}, "values": {"refractive_index_at_long_wavelengths": 1.76, "electronic_permittivity": 3.09, "refractive_index_at_589_nm": 1.8, "refractive_index_at_589_nm_by_polarisation": {"at 36° from b": 1.61, "at 50° from a": 1.82, "at 36° from c": 1.94}, "birefringence_at_long_wavelengths": 0.288, "birefringence_at_589_nm": 0.331, "abbe_number": 26, "onset_of_direct_absorption_at_1_per_μm_eV": 4.43, "onset_above_band_gap_eV": 0.23, "onset_of_direct_absorption_at_10_per_μm_eV": 4.54, "direct_absorption_at_589_nm_per_μm": 0, "efficiency_of_an_ideal_solar_cell_0.5_μm_thick_by_direct_absorption_percent": 0.0}, "ground_state": {"method": "r²SCAN+rVV10", "program": "dft", "energy_above_hull_meV_per_atom": 164, "magnetic_order": "none"}, "notes_on_the_results": {"notes": ["Every transition is moved up by 0.73 eV, which makes the least direct gap 4.20 eV, as in HSE06. That is also its band gap.", "The transition across r²SCAN+rVV10's least direct gap, at the zone-boundary point k = (0, 0, 0.5), is forbidden or nearly so: its Kane energy 2|p|²/m is under 0.01 eV. The first transition at that point whose mean Kane energy is 1 eV or more lies 0.39 eV higher.", "Some polarisation reaches 1 per μm at 4.35 eV, and at 4.75 eV all of them do, a spread of 0.40 eV. The first polarisation lies at 39° from a and the last at 41° from b, 87° apart.", "Up to 11 eV, the mean ε₂, smoothed by 0.1 eV, has 6 peaks, of which the lowest in energy and the most prominent are 2.5 at 4.7 eV, 2.6 at 5.1 eV, 2.3 at 5.8 eV and 1.5 at 7.3 eV."]}, "run_times": {"this_property": ["HSE06 single point with band energies (80 atoms, 12 k-points, bands at 6 k-points): 20 s on 32 vCPUs (AMD EPYC).", "r²SCAN+rVV10 single point with independent-particle optics (80 atoms, 24 k-points, 12-point k-mesh for the optics, 298 bands, k·p interpolation between the k-points): 50 s on 16 vCPUs (AMD EPYC).", "r²SCAN+rVV10 single point with independent-particle optics (80 atoms, 24 k-points, 1 k-point for the optics, 109 empty bands): 41 s on 16 vCPUs (AMD EPYC).", "Together these used 35 vCPU-minutes."]}}